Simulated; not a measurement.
{"what": "The passage of one In atom through graphene with a divacancy whose 4 rim atoms are replaced by O.", "series": ["Metals through graphene with a divacancy whose 4 rim atoms are replaced by O (the metal changes)", "In through openings in graphene (the opening changes)"], "method": "Plane-wave PAW DFT in our DFT code, with a smooth cutoff about 540 eV, Gaussian smearing of 0.05 eV, a dipole correction and a search for lower electronic states at each minimum and top. Structures, and every value that names no other method, are from r²SCAN+rVV10 on a shifted 2×2 k-mesh, at its own lattice constant. The values of HSE06+rVV10, rev-vdW-DF2, RPBE are single points at those structures, and not their own minima or saddles. HSE06's rVV10 has our DFT code's own fitted damping. RPBE has no dispersion. Each value under energies includes the change that r²SCAN+rVV10 gave on a shifted 4×4 k-mesh. The periodic cell is neutral, with one guest, and the sheet free-standing, with no substrate, metal film or field. Energies are static, with no zero-point or thermal terms, and with collinear spin and no spin–orbit coupling.", "search": "The learned potential PET-MAD-S 1.6 proposed the structures: it dropped the atom on up to ten spots of each face (or of one, where they're alike) and put it at 16 random places in the sheet, all within 2.5 Å of the defect's middle, and relaxed 15 ways through, of which 2 had their minima relaxed in DFT. The minima and tops given here were then relaxed in r²SCAN+rVV10, with every atom free and the cell fixed, the tops by a climbing elastic band. The atom was also dropped into the widest channel in r²SCAN+rVV10 itself. The path is the lowest over all those hops, which may be joined through copies by symmetry. Hops that looked far lower than the highest weren't climbed. No path was tried on which the atom stays behind in place of one of the sheet's, so a lower route may exist.", "lab_check": "The barriers are unchecked, as we found no measured one for a metal's passage through a known opening. Against related measurements, mostly on supported sheets or bulk crystals, r²SCAN+rVV10 missed two of our marks. Taking a top under the free atom's energy plus 0.3 eV as passable, it gave 4 of 5 reported outcomes (3 of them inferred with DFT's help), but not the only one that was blocked, Au at bilayer silica. For K on graphene it gave a binding 46% (0.46 eV) stronger, and a height just over 7% lower, than those on graphite, against marks of 25% and 7%. It met our marks on 6 bond lengths in graphene's holes (1.2% off on average; 4 are EXAFS fits of N-doped carbon powders) and on adatoms' sites and magnetism (5 of 6 right, but not Co's site).", "known_errors": "The search can miss a lower path or minimum. A second one, with other random starts and twice the effort, moved 5 of 58 random cases' barriers by over 0.1 eV: one down by 0.4 eV (53%), and four up by 8 to 14%. Another learned potential led DFT to a barrier over 0.1 eV lower in 2 of 27 (by 4 to 5%), and to such a deeper minimum in 1 of 28 (by 7% of its binding). Cells about twice as large moved 10 barriers by 0.05 eV on average (1.5% of their mean, but 45% of the smallest), and their binding energies by up to 7%, though the cases that depend most on the k-mesh weren't among them. In 4 cases VASP, on the same structures, differed by up to 0.02 eV in the barrier (at most 8%) and up to 0.13 eV in the binding energy (29% of that one).", "definitions": "A minimum counts if the guest has pulled none of the sheet's atoms from its place and lies within 3.3 Å of the defect's axis, or else only where no other was found. A landing is the lowest such one that an atom dropped from that side relaxed into, which can lie within the sheet, or at which the proposed paths stopped at over 0.5 Å from the middle on that side, if the way from there has the same top. A barrier is the path's top over that landing, so it leaves out the energy to get away again afterwards. The binding energy is the free atom's and the empty sheet's, less that of the deepest minimum that counts, which needn't lie on the path. A height is over the sheet's middle plane, as that lies about the atom. The solid metal is tetragonal In.", "empty_sheet": {"cell": "C66O4", "unstrained_lattice_constant_A": 2.455, "faces_are_alike": true, "widest_straight_channel_radius_to_the_nuclei_A": 1.9, "buckling_A": 0.01, "cell_moment_muB": {"r²SCAN+rVV10": 0.0, "HSE06+rVV10": 0.0, "rev-vdW-DF2": 0.0, "RPBE": 0.0}, "work_function_of_the_upper_face_eV": 3.96, "about": "This is the lowest form that was found from starts near the plain cut. One whose atoms have hopped to other sites could be lower.", "largest_move_as_the_opening_relaxed_A": 0.1}, "free_atom_moment_muB": {"r²SCAN+rVV10": 1.0, "HSE06+rVV10": 1.0, "rev-vdW-DF2": 1.0, "RPBE": 1.0}, "energies": {"barrier_from_above_eV": {"r²SCAN+rVV10": 2.83, "HSE06+rVV10": 3.0, "rev-vdW-DF2": 2.98, "RPBE": 2.9}, "binding_energy_eV": {"r²SCAN+rVV10": 1.3, "HSE06+rVV10": 1.21, "rev-vdW-DF2": 1.17, "RPBE": 0.38}, "top_over_the_free_atom_eV": {"r²SCAN+rVV10": 1.53, "HSE06+rVV10": 1.79, "rev-vdW-DF2": 1.81, "RPBE": 2.52}, "deepest_minimum_over_the_solid_metal_eV": {"r²SCAN+rVV10": 1.35}, "top_over_the_solid_metal_eV": {"r²SCAN+rVV10": 4.18}, "deepest_minimum_over_an_adatom_on_the_perfect_sheet_eV": {"r²SCAN+rVV10": -0.36, "HSE06+rVV10": -0.27, "rev-vdW-DF2": -0.22, "RPBE": -0.01}, "top_over_an_adatom_on_the_perfect_sheet_eV": {"r²SCAN+rVV10": 2.47, "HSE06+rVV10": 2.73, "rev-vdW-DF2": 2.75, "RPBE": 2.89}}, "agreement": {"barrier_from_above": "The 4 functionals span 0.17 eV (6% of r²SCAN+rVV10's value), and agree on the sign.", "binding_energy": "The 4 functionals span 0.92 eV (71% of r²SCAN+rVV10's value), and agree on the sign.", "top_over_the_free_atom": "The 4 functionals span 0.99 eV (65% of r²SCAN+rVV10's value), and agree on the sign."}, "rates": {"about": "log₁₀ of the passages a second of an atom at the upper landing, by Arrhenius's law with an assumed, and not calculated, attempt frequency of 10¹³ per second. It leaves out getting away on the far side, and the atom's leaving by easier ways.", "at_100_C": {"r²SCAN+rVV10": -25.2, "HSE06+rVV10": -27.5, "rev-vdW-DF2": -27.2, "RPBE": -26.2, "spread_in_decades": 2.3}, "at_400_C": {"r²SCAN+rVV10": -8.2, "HSE06+rVV10": -9.5, "rev-vdW-DF2": -9.3, "RPBE": -8.7, "spread_in_decades": 1.3}}, "landing_from_above": {"height_A": 1.75, "nearest_neighbours_A": {"O": [2.55, 2.55, 2.55, 2.55]}, "guest_hirshfeld_moment_muB": 0.0, "guest_bader_charge_e": 0.86, "largest_move_of_a_sheet_atom_A": 0.08, "cell_moment_muB": {"r²SCAN+rVV10": 0.0, "HSE06+rVV10": 0.0, "rev-vdW-DF2": 0.0, "RPBE": 0.0}, "about_the_moments": "On the finer k-mesh r²SCAN+rVV10 gives the cell 0.44 μB, so these moments, and the splitting of any levels, come partly from the coarser one.", "work_function_of_the_upper_face_eV": 3.39}, "top_of_the_path": {"height_A": 0.06, "nearest_neighbours_A": {"C": [2.14], "O": [2.15, 2.24]}, "guest_hirshfeld_moment_muB": 0.46, "guest_bader_charge_e": 1.26, "sheet_bonds_opened": ["C–O from 1.38 to 2.84 Å"], "largest_move_of_a_sheet_atom_A": 1.65, "cell_moment_muB": {"r²SCAN+rVV10": 1.0, "HSE06+rVV10": 1.0, "rev-vdW-DF2": 1.0, "RPBE": 1.0}, "work_function_of_the_upper_face_eV": 4.04, "energy_of_bending_the_sheet_alone_eV": 3.87}, "path": {"about": "From above to below, in r²SCAN+rVV10, without the finer mesh. Energies count from the landing from above, and the images' include the smearing's entropy.", "steps": [{"minimum_eV": 0.0, "height_A": 1.75, "nearest_neighbours_A": {"O": [2.55, 2.55, 2.55, 2.55]}}, {"hop": "climbed", "top_eV": 1.32, "images_height_A": [1.75, 1.75, 1.81, 1.91, 1.9, 1.83, 1.94, 2.11, 2.22], "images_eV": [0.0, 0.04, 0.14, 0.38, 1.11, 1.32, 1.09, 0.97, 0.94], "images_cell_moment_muB": [0.0, 0.0, 0.0, 0.0, 1.0, 1.0, 0.0, 0.0, 0.0]}, {"minimum_eV": 0.94, "height_A": 2.22, "nearest_neighbours_A": {"C": [2.29]}}, {"hop": "climbed", "top_eV": 2.74, "images_height_A": [2.22, 1.44, 0.06, -1.03, -1.54, -1.59, -1.88, -1.86, -1.75], "images_eV": [0.94, 1.53, 2.74, 1.54, 1.05, 1.0, 1.35, 0.45, 0.0], "images_cell_moment_muB": [0.0, 0.0, 1.0, 0.0, 0.0, 0.0, 1.0, 0.0, 0.0], "its_dips_relaxed": [{"minimum_eV": 0.96, "height_A": -1.64, "nearest_neighbours_A": {"O": [2.21], "C": [2.4]}}]}, {"minimum_eV": 0.0, "height_A": -1.75, "nearest_neighbours_A": {"O": [2.55, 2.55, 2.55, 2.55]}}], "crosses_this_far_from_the_axis_A": 0.7}, "structures": {"about": "Cartesian positions in Å, from r²SCAN+rVV10, of the guest and of 24 of the sheet's atoms about its way.", "cell": [[14.728, 0.0, 0.0], [-7.364, 12.755, 0.0], [0.0, 0.0, 14.0]], "empty": ["C -1.78 2.49 0.00", "O -0.58 1.81 0.00", "C -1.82 3.88 0.00", "C 1.82 -3.88 0.00", "O 0.58 -1.81 0.00", "C 1.78 -2.49 0.00", "O 1.86 0.41 0.00", "C 3.04 -0.30 0.00", "C 0.63 2.48 0.00", "C 1.84 1.78 0.00", "C 0.63 3.90 0.00", "C 2.98 -1.72 0.00", "C 4.27 0.37 0.00", "C 3.06 2.49 0.00", "C -4.27 -0.37 0.00", "C -4.30 -1.79 0.00", "C -3.06 -2.49 0.00", "C -3.04 0.30 0.00", "O -1.86 -0.41 0.00", "C -2.98 1.72 0.00", "C -0.63 -3.90 0.00", "C 0.59 -4.62 0.00", "C -1.84 -1.78 0.00", "C -0.63 -2.48 0.00"], "landing_from_above": ["In 0.00 -0.01 1.78", "C -1.79 2.50 0.04", "O -0.55 1.81 0.08", "C -1.81 3.89 0.03", "C 1.81 -3.89 0.02", "O 0.55 -1.81 0.06", "C 1.79 -2.50 0.03", "O 1.84 0.43 0.07", "C 3.06 -0.31 0.03", "C 0.65 2.51 0.01", "C 1.85 1.82 0.01", "C 0.63 3.92 0.00", "C 2.98 -1.72 0.03", "C 4.27 0.37 0.01", "C 3.08 2.51 -0.01", "C -4.27 -0.37 0.00", "C -4.31 -1.79 -0.02", "C -3.08 -2.51 -0.03", "C -3.06 0.31 0.03", "O -1.84 -0.43 0.06", "C -2.98 1.72 0.03", "C -0.63 -3.92 -0.02", "C 0.60 -4.63 0.00", "C -1.85 -1.82 -0.01", "C -0.65 -2.51 -0.01"], "top_of_the_path": ["In -0.69 -0.19 -0.12", "C -1.86 2.58 -0.56", "O -0.59 1.95 -0.78", "C -1.84 3.94 -0.34", "C 1.85 -3.94 0.36", "O 0.63 -1.97 0.84", "C 1.82 -2.55 0.45", "O 1.85 0.40 -0.17", "C 3.05 -0.33 0.04", "C 0.64 2.53 -0.39", "C 1.82 1.80 -0.22", "C 0.63 3.94 -0.27", "C 2.99 -1.74 0.22", "C 4.27 0.35 0.01", "C 3.05 2.49 -0.10", "C -4.27 -0.35 -0.27", "C -4.23 -1.76 0.01", "C -3.01 -2.48 0.31", "C -3.17 0.39 -0.83", "O -2.28 -0.18 -1.58", "C -3.06 1.80 -0.54", "C -0.59 -4.02 0.53", "C 0.63 -4.69 0.42", "C -1.75 -1.89 0.62", "C -0.62 -2.65 0.70"]}, "run_times": ["relaxation with r²SCAN+rVV10 in our DFT code (2 atoms): 4 s on 8 vCPUs (AMD EPYC).", "starting structures, relaxed by the learned potential PET-MAD-S 1.6 (70 atoms): 58 s on 4 vCPUs (AMD EPYC).", "r²SCAN+rVV10 relaxations in our DFT code, with searches for lower electronic states, 11 runs (70 to 71 atoms): 95 to 376 s each on 16 vCPUs (AMD EPYC).", "a search for resting places and paths, by the learned potential PET-MAD-S 1.6 (71 atoms): 597 s on 8 vCPUs (AMD EPYC).", "r²SCAN+rVV10 climbing elastic band in our DFT code, with a search for lower electronic states at its top, 8 runs (71 atoms): 684 to 2,413 s each on 16 vCPUs (AMD EPYC).", "single points in our DFT code, with searches for lower electronic states, by r²SCAN+rVV10, rev-vdW-DF2, RPBE, 4 runs (1 to 71 atoms): 326 to 516 s each on 16 vCPUs (AMD EPYC, Intel Xeon).", "HSE06+rVV10 single point in our DFT code, started from r²SCAN+rVV10's, with searches for lower electronic states, 4 runs (1 to 71 atoms): 26 to 37 s each on one H200.", "single points in our DFT code, with searches for lower electronic states, by r²SCAN+rVV10 (70 atoms): 194 s on 16 vCPUs (AMD EPYC).", "r²SCAN+rVV10 relaxation of the solid metal in our DFT code (1 atoms): 36 s on 8 vCPUs (Intel Xeon)."]}